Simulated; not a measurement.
{"formula": "Zr6CuZn", "space_group": "Pm-3", "property": "orbital make-up of the electronic states", "method": {"name": "r²SCAN, with Löwdin's projections of the states", "program": "our DFT code", "known_error": "In our tests on 61 crystals, our DFT code and VASP agreed within 0.05 eV on a centre and 1 point on a share nine times in ten, but another choice of orbitals often changes a share by 10 to 60% of itself, and typically moves a centre by 0.1 eV, or by 0.3 for an early metal's d and 0.7 for a metal's p."}, "notes": ["Our DFT code projects the states on free atoms' orbitals, made orthogonal by Löwdin's method, and our own script averages over energy, so counts and shares are approximate.", "A shell's centre is the mean energy of the middle 80% of its filled states, over all its element's atoms, and its marks are the means around their 10% and 90% points. Its count includes its share of the bonds, so a formally empty shell has one too.", "In our tests against measurement (in arXiv:1505.05245 and arXiv:2007.11150), r²SCAN put the d states of Zn and Cd 1.6 to 3.2 eV too high.", "Energies are from the Fermi level, and states are counted down to −12 eV, or −17 for Zr 4d and Zn 3d. A shell may have gaps between its marks, so its centre is a mean and needn't be a level. Weight in a distant band can pull a mark far out, and the centre too.", "Densities of states are of both spins, and are converged to about 5%, except beside narrow peaks and in dips. Those at the Fermi level are averaged over about 0.1 eV, so beside a steep edge they take in its tail.", "The rest of the states lies in shells that aren't named, such as most elements' outer s, or in no orbital, as between the atoms. Most metals' empty p shells aren't projected on, so their neighbours' counts and shares take in part of that weight."], "caution": "The crystal's structure or ground state is in some doubt; see the notes after the results.", "values": {"filled_shells": {"Zr 4d": {"electrons_per_atom": 3.2, "centre_eV": -1.26, "lower_mark_eV": -3.3, "upper_mark_eV": -0.2}, "Cu 3d": {"electrons_per_atom": 9.6, "centre_eV": -3.0, "lower_mark_eV": -3.2, "upper_mark_eV": -2.2}, "Zn 3d": {"electrons_per_atom": 9.9, "centre_eV": -6.87, "lower_mark_eV": -6.9, "upper_mark_eV": -6.8}}, "states_at_the_fermi_level_per_eV_per_atom": 1.06, "mean_states_per_eV_per_atom_in_ranges_from_the_fermi_level": {"−1.5 to 0 eV": 1.23, "−0.3 to 0 eV": 1.18, "0 to 0.3 eV": 0.72, "0 to 1.5 eV": 1.04}, "shares_at_the_fermi_level_percent": {"Zr 4d": 86, "Cu 3d": 1, "the rest": 12}, "states_at_the_fermi_level_per_eV_per_atom_of_its_element": {"Zr 4d": 1.22, "Cu 3d": 0.13, "Zn 3d": 0.022}}, "structure": {"cell": {"a": 5.459}, "sites": [["Zr", "6f", 0.2481, 0, 0.5], ["Cu", "1a", 0, 0, 0], ["Zn", "1b", 0.5, 0.5, 0.5]], "relaxed_in": "r²SCAN", "starting_structure": "a calculated one from the Alexandria database"}, "ground_state": {"method": "r²SCAN", "program": "our DFT code", "energy_above_hull_meV_per_atom": 77, "magnetic_order": "ferromagnetic", "kind_of_order_is_decided_in_this_method": false}, "notes_on_the_results": {"notes": ["Within 1.5 eV of the Fermi level the density of states, per eV and atom and averaged over about 0.1 eV, is highest (1.63) at +1.15 eV. It stays above half of that from +0.58 to +1.43 eV. Within 1.5 eV of the Fermi level it is lowest (0.37) at +0.35 eV.", "The remaining notes are on the crystal's structure and ground state.", "DFT often gives a metal weak moments that the real one lacks, so this one's may not be real."]}, "run_times": {"this_property": ["Our DFT code, r²SCAN single point with density of states, 2 runs (8 atoms, 12×12×12 k-mesh for the density of states, spin-polarised): 24 s (7×7×7 k-mesh) and 49 s (10×10×10 k-mesh) on 16 vCPUs (AMD EPYC)."]}}